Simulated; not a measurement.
{"formula": "ZrNbGe", "space_group": "P4/nmm", "property": "relaxed structure and formation energy", "method": {"name": "r²SCAN", "program": "dft", "known_error": "On alloys and other crystals with few anions or none in our tests, it missed measured formation enthalpies by 0.05 eV per atom and volumes by 1.5% on average. Its competing phases and elements may have used any of our builds. Put on one zero, their energies agreed within 0.13 meV per atom in nine of ten, but about one magnetic run in fifty ended in another state."}, "notes": ["A learned potential took the relaxation's first steps, and DFT finished it. No distortion of lower symmetry was looked for, except any that an order of spins or orbitals brings, so the crystal may be unstable against one.", "The hull is built from a list of measured and predicted phases of these elements, in the same method. Most of those were relaxed by a learned potential and then loosely by DFT, which in a few left the potential's cell as it was.", "In our tests the cohesive energies of 22 transition metals missed by 0.4 eV per atom on average, and a compound carries its elements' errors in proportion.", "The states at the Fermi level are averaged over about 0.1 eV.", "The formation energy is relative to ω-Zr (lower in r²SCAN than its usual form), bcc Nb and diamond Ge."], "structure": {"origin_choice": 2, "cell": {"a": 3.85, "c": 7.568}, "sites": [["Zr", "2c", 0.25, 0.25, 0.3629], ["Nb", "2a", 0.75, 0.25, 0], ["Ge", "2c", 0.25, 0.25, 0.7372]], "relaxed_in": "r²SCAN", "before_relaxation": {"source": "a calculated one from the Alexandria database", "space_group": "P4/nmm", "origin_choice": 2, "cell": {"a": 3.869, "c": 7.583}, "sites": [["Zr", "2c", 0.25, 0.25, 0.3626], ["Nb", "2a", 0.75, 0.25, 0], ["Ge", "2c", 0.25, 0.25, 0.7358]]}}, "values": {"formation_energy_eV_per_atom": -0.765, "energy_above_hull_meV_per_atom": 12, "cohesive_energy_eV_per_atom": 6.1, "band_gap_eV": 0.0, "states_at_fermi_level_per_eV_per_atom": 0.41, "unenhanced_sommerfeld_coefficient_mJ_per_K2_per_mol_of_atoms": 0.97, "density_g_per_cm3": 7.6, "volume_Å3_per_atom": 18.69, "magnetic_order": "none", "dimensions_of_bonding": 3, "is_polar": false, "nearest_neighbours_Å": {"Nb–Nb": 2.72, "Nb–Ge": 2.77, "Zr–Ge": 2.83}, "neighbours": {"Zr": "5 Ge at 2.83 Å, 4 Nb at 3.35 Å and 4 Zr at 3.42 Å", "Nb": "4 Nb at 2.72 Å, 4 Ge at 2.77 Å and 4 Zr at 3.35 Å", "Ge": "4 Nb at 2.77 Å and 5 Zr at 2.83 Å"}, "shortest_distances_of_other_pairs_Å": {"Ge–Ge": 3.85}, "lowest_mixture_of_other_formulas": [{"formula": "Zr3Nb2Ge3", "space_group": "P6_3/mcm", "share_of_atoms": 0.889, "formation_energy_eV_per_atom": -0.804, "structure_is_from": "Alexandria"}, {"formula": "Nb", "share_of_atoms": 0.111}], "energy_above_that_mixture_meV_per_atom": -50}, "notes_on_the_results": {"notes": ["The crystal lies 12 meV per atom above another structure of this formula, one built by analogy with a form of ZrVGe, in space group I4/mmm. That structure has a formation energy of −0.777 eV per atom and 18.6 Å³ per atom, and is listed with 6 atoms in its primitive cell. On its own mesh of k-points, that structure's gap is zero in r²SCAN.", "No lower state came from starting with parallel spins."]}, "run_times": {"relaxation_and_ground_state": ["The learned potential PET-MAD, first guess at the structure, which DFT may not use (6 atoms): 10 s on 4 vCPUs (AMD EPYC).", "r²SCAN single point, 5 runs (6 atoms): from 11 s (294 k-points, light settings) to 19 s (810 k-points) on 4 vCPUs (Intel Xeon), summing to 76 s.", "r²SCAN relaxation (6 atoms, 384 k-points, 5 steps): 23 s on 4 vCPUs (Intel Xeon).", "r²SCAN single point with band energies (6 atoms, 384 k-points, bands at 175 k-points): 24 s on 4 vCPUs (Intel Xeon).", "Together these used 8.9 vCPU-minutes."]}}